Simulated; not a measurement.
{"formula": "CsRbGeOS2", "space_group": "C2/m", "property": "band gap", "method": {"name": "HSE06, without phonons or spin–orbit coupling, but for the values that name the coupling", "program": "dft", "known_error": "In our tests on crystals other than halides to which it gave 4 to 6 eV, HSE06 missed 14 measured band gaps by 0.4 eV on average, nearly always too narrow, and 28 edges of absorption by as much, either way."}, "notes": ["Coordinates of k are in the reciprocal axes of the conventional cell."], "structure": {"cell": {"a": 13.896, "b": 6.836, "c": 9.489, "beta": 128.85}, "sites": [["Cs", "4i", 0.0624, 0, 0.3049], ["Rb", "4i", 0.3112, 0, 0.2024], ["Ge", "4i", 0.3925, 0, 0.833], ["O", "4g", 0, 0.3135, 0], ["S", "4i", 0.2182, 0, 0.7828], ["S", "4i", 0.3893, 0, 0.6033]], "relaxed_in": "r²SCAN+rVV10", "starting_structure": "a calculated one from the Open Quantum Materials Database"}, "values": {"band_gap_eV": 4.07, "gap_type": "indirect", "valence_top_at": "zone-boundary point k = (1, 0, 0)", "conduction_bottom_at": "Γ", "least_direct_gap_eV": 4.11, "least_direct_gap_at": "Γ", "band_gap_with_spin_orbit_eV": 4.07}, "ground_state": {"method": "r²SCAN+rVV10", "program": "dft", "energy_above_hull_meV_per_atom": 13, "band_gap_eV": 3.35, "magnetic_order": "none"}, "notes_on_the_results": {"notes": ["Spin–orbit coupling doesn't change the gap in r²SCAN on this structure, and so is taken not to change HSE06's."]}, "run_times": {"this_property": ["HSE06 single point with band energies (12 atoms, 18 k-points, bands at 5 k-points): 35 s on 16 vCPUs (Intel Xeon).", "r²SCAN single point, 2 runs (12 atoms): 10 s (36 k-points) and 20 s (120 k-points) on 4 vCPUs (Intel Xeon).", "r²SCAN single point with band energies (12 atoms, 36 k-points, bands at 61 k-points): 5 s on 16 vCPUs (AMD EPYC).", "r²SCAN single point with band energies (12 atoms, 36 k-points, bands at 10 k-points): 12 s on 4 vCPUs (Intel Xeon).", "r²SCAN+SOC single point with band energies (12 atoms, 36 k-points, with a search for the band edges over many further k-points): 14 s on 16 vCPUs (AMD EPYC).", "Together these used 17 vCPU-minutes.", "Of these, the runs added for a study of the band edges with spin–orbit coupling (methods run: r²SCAN, r²SCAN+SOC) used 7.9 vCPU-minutes.", "A calculation may also rest on runs that weren't added for it."]}}